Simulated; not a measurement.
{"formula": "La5Si3", "space_group": "P6_3/mcm", "property": "phonon-limited electrical resistivity", "method": {"name": "An attempt at harmonic phonons and their coupling to each spin's electrons by linear response in PBEsol, without spin–orbit coupling", "program": "dft", "known_error": "It leaves out magnons and disorder of the spins, and in our tests it gave 0.24 to 0.79 times the measured resistivities of seven magnets that are ordered at 300 K, and Fe's current a polarisation of 21%, against 77% measured in a film (arXiv:2412.20531)."}, "notes": ["It's in PBEsol since we don't run r²SCAN's linear response on magnets.", "The remaining notes are on the crystal's structure and ground state.", "A real form can lie above another if it is made at high pressure or temperature. DFT can also misrank two forms, as r²SCAN puts rutile above anatase, and hcp Co above bcc.", "r²SCAN can give a metal moments that are too large, or that the real one lacks, and can choose the wrong order."], "caution": "The crystal's structure or ground state is in some doubt; see the notes after the results.", "structure": {"cell": {"a": 9.05, "c": 6.808}, "sites": [["La", "4d", "1/3", "2/3", 0], ["La", "6g", 0.2611, 0, 0.25], ["Si", "6g", 0.6147, 0, 0.25]], "relaxed_in": "r²SCAN", "starting_structure": "a calculated one from the Materials Project"}, "values": {"resistivity_300K_microohm_cm": null}, "ground_state": {"method": "r²SCAN", "program": "dft", "energy_above_hull_meV_per_atom": 31, "magnetic_order": "ferromagnetic", "kind_of_order_is_decided_in_this_method": false}, "notes_on_the_results": {"notes": ["No value is given. PBEsol loses its moments, so the response would be of another state than the ground state's. Either state may be the real one.", "The remaining notes are on the crystal's structure and ground state.", "The crystal lies 31 meV per atom above another structure of this formula, a measured one (COD 1531377) in space group I4/mcm.", "The magnetic order is undecided, since the lowest states are too close to rank with confidence."]}, "run_times": {"this_property": ["PBEsol single point (16 atoms, 36 k-points, spin-polarised): 30 s on 4 vCPUs (AMD EPYC 9R45).", "PBEsol relaxation (16 atoms, 96 k-points, 6 steps): 14 s on 16 vCPUs (AMD EPYC).", "PBEsol single point (16 atoms, 288 k-points): 36 s on 4 vCPUs (AMD EPYC).", "PBEsol single point (16 atoms, 288 k-points, spin-polarised): 20 s on 16 vCPUs (AMD EPYC).", "Together these used 13 vCPU-minutes."]}}